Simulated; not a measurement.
{"formula": "ZrNi", "space_group": "Cmcm", "property": "relaxed structure and ground state", "method": {"name": "PBEsol", "program": "dft", "in_general": "The crystal is relaxed with density functional theory in a plane-wave PAW code, using PBEsol, a GGA functional, with spin. DFT starts from a learned potential's guess (PET-MAD or PET-OMat) where that lies near the starting structure, and from the starting structure too where the guess goes far. A few collinear magnetic orders are tried wherever a moment survives, and the relaxation keeps the starting symmetry unless such an order lowers it. All this is at 0 K, for perfectly ordered crystals, without zero-point energy, spin–orbit coupling, a Hubbard U or long-range dispersion forces."}, "values": {"volume_Å3_per_atom": 16.15, "density_g_per_cm3": 7.71, "formation_energy_eV_per_atom": -0.476, "band_gap_eV": 0.0, "magnetic_order": "none"}, "structure": {"cell": {"a": 3.256, "b": 9.875, "c": 4.019}, "sites": [["Zr", "4c", 0, 0.1389, 0.25], ["Ni", "4c", 0, 0.4172, 0.25]], "relaxed_in": "PBEsol", "starting_structure": "a measured one from the Crystallography Open Database", "before_relaxation": {"space_group": "Cmcm", "cell": {"a": 3.268, "b": 9.937, "c": 4.101}, "sites": [["Zr", "4c", 0, 0.1391, 0.25], ["Ni", "4c", 0, 0.4183, 0.25]]}}, "measured": ["Measured at an unlisted temperature: a = 3.268 Å, b = 9.937 Å and c = 4.101 Å (Kirkpatrick et al., Acta Crystallographica 15, 252, 1962; COD 2310219). The relaxed volume is 3.0% smaller. In the measured cell, the relaxed fractional coordinates put every atom within 0.02 Å of its measured place."], "notes_on_the_results": {"notes": ["Relaxed ZrNi: space group Cmcm, 4 atoms in the primitive cell, 16.15 Å³ per atom, 7.71 g/cm³", "Neighbours: Zr has 7 Ni (4 at 2.65, 2 at 2.73 and 1 at 2.75 Å) and 8 Zr (2 at 3.26, 4 at 3.39 and 2 at 3.40 Å). Ni has 2 Ni at 2.59 Å and 7 Zr (4 at 2.65, 2 at 2.73 and 1 at 2.75 Å).", "Formation energy: −0.476 eV per atom, from hcp Zr (space group P6_3/mmc) and ferromagnetic fcc Ni (space group Fm-3m).", "Magnetism: no moments. No lower state came from starting with parallel or opposed spins.", "Band gap (PBEsol): none, so it is a metal. The density of states at the Fermi level, averaged over about 0.1 eV, is 0.64 per eV per atom."]}, "run_times": {"this_calculation": ["PBEsol single point, 10 runs: from 4 s (4 atoms, 480 k-points, spin-polarised, light settings) to 23 s (8 atoms, 240 k-points, spin-polarised, light settings) on 4 vCPUs, summing to 1.9 min.", "PBEsol single point (8 atoms, 270 k-points, spin-polarised, light settings): 10 s on 16 vCPUs (AMD EPYC).", "PBEsol relaxation (4 atoms, 576 k-points, 6 steps): 14 s on 4 vCPUs (AMD EPYC).", "PBEsol relaxation (4 atoms, 3,300 k-points, 6 steps): 20 s on 16 vCPUs (AMD EPYC).", "PBEsol single point with band energies (4 atoms, 672 k-points, bands at 509 k-points): 6 s on 4 vCPUs (AMD EPYC).", "Together these used 17 vCPU-minutes."]}}